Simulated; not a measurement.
{"formula": "Zr4NbRh3", "space_group": "P4/mmm", "property": "electric field gradients and quadrupole couplings", "method": {"name": "r²SCAN", "program": "dft", "known_error": "In our tests on 74 crystals, 83 quadrupole couplings of various elements lay typically 10% from the measured ones, and within 25% four times in five, though small ones can be far off."}, "notes": ["The gradients are for atoms at rest. Vzz is the tensor's principal value of largest size. A coupling is the size of eQVzz/h, for the isotope's tabulated quadrupole moment Q (Stone, IAEA, INDC(NDS)-0833, 2021). A site's number counts its element's sites in the structure's order."], "structure": {"cell": {"a": 3.337, "c": 13.122}, "sites": [["Zr", "2g", 0, 0, 0.1323], ["Zr", "2g", 0, 0, 0.3777], ["Nb", "1c", 0.5, 0.5, 0], ["Rh", "1d", 0.5, 0.5, 0.5], ["Rh", "2h", 0.5, 0.5, 0.263]], "relaxed_in": "r²SCAN", "starting_structure": "a calculated one from the Alexandria database"}, "values": {"sites": {"Zr1": {"Vzz_1e21_V_per_m2": 1.0, "asymmetry": 0.0, "isotope": "91Zr", "quadrupole_coupling_size_MHz": 4.24, "highest_NQR_line_MHz": 1.27}, "Zr2": {"Vzz_1e21_V_per_m2": 3.27, "asymmetry": 0.0, "isotope": "91Zr", "quadrupole_coupling_size_MHz": 13.9, "highest_NQR_line_MHz": 4.17}, "Nb": {"Vzz_1e21_V_per_m2": 10.3, "asymmetry": 0.0, "Vzz_axis": "along c", "isotope": "93Nb", "quadrupole_coupling_size_MHz": 79.3, "highest_NQR_line_MHz": 13.2}, "Rh1": {"Vzz_1e21_V_per_m2": -2.89, "asymmetry": 0.0}, "Rh2": {"Vzz_1e21_V_per_m2": -5.93, "asymmetry": 0.0}}}, "ground_state": {"method": "r²SCAN", "program": "dft", "energy_above_hull_meV_per_atom": 50, "magnetic_order": "none"}, "notes_on_the_results": {"notes": ["By Löwdin's projections, Nb's d orbitals hold 4.47 electrons, and dxy + dx²−y² − (dxz + dyz)/2 − dz² is 0.00, with z along the axis of Vzz. These counts move charge from anions to cations, so they compare only between sites with like neighbours, and to about 0.03 electron. A positive imbalance makes Vzz more positive, but uneven p orbitals, which aren't counted, often outweigh it.", "At Zr1, Zr2, Rh1 and Rh2, a coarser mesh of k-points may change the gradient by up to a quarter, or by 0.04 × 10²¹ V/m² where it is small."]}, "run_times": {"this_property": ["r²SCAN single point with electric field gradients (8 atoms, 2,704 k-points): 15 s on 16 vCPUs (AMD EPYC).", "r²SCAN single point with electric field gradients (8 atoms, 1,350 k-points): 31 s on 4 vCPUs (AMD EPYC).", "r²SCAN single point (8 atoms, 676 k-points): 23 s on 4 vCPUs (AMD EPYC).", "Together these used 7.6 vCPU-minutes."]}}